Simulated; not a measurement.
{"material": "amorphous Si oxynitride with 48% N", "nominal_atomic_percent": {"N": 29.63, "O": 32.1, "Si": 38.27}, "how_its_cells_were_made": "The learned potential PET-MAD-S 1.6 cooled 6 melts of about 102 atoms (starting temperature 4000 to 4300 K) at 88 to 95 K/ps, with its pressure corrected to DFT's, to 45% of their starting temperature, and then to 300 K in a few ps. VASP, in r²SCAN+rVV10 without spin, then relaxed each glass's atoms and volume at 0 K. Springs kept the hot anions from pairing. So fast a quench leaves more disorder than a real glass has, and the composition may really crystallise or unmix.", "cell": "Number 4 of 6. One cell's values scatter about the glass's.", "atoms_in_the_cell": {"N": 30, "O": 33, "Si": 39}, "structure": {"method": "A learned potential's quench, last relaxed in r²SCAN+rVV10 by our DFT code.", "cubic_cell_side_angstrom": 10.681, "positions_angstrom": {"N": [[8.95, 1.78, 8.87], [8.84, 1.91, 4.35], [9.65, 3.43, 2.63], [2.08, 8.11, 5.24], [5.07, 0.3, 7.82], [10.1, 0.51, 2.18], [9.96, 4.91, 10.5], [6.12, 2.62, 9.47], [8.09, 6.27, 2.12], [6.21, 6.51, 7.39], [4.44, 6.47, 9.5], [0.04, 3.72, 8.19], [0.23, 7.22, 0.99], [9.22, 6.59, 8.15], [3.27, 3.68, 2.81], [10.6, 1.36, 6.75], [7.17, 6.77, 10.02], [10.05, 9.89, 8.05], [5.73, 5.34, 3.23], [5.59, 7.49, 1.1], [1.13, 1.98, 3.66], [2.43, 1.04, 1.37], [1.76, 6.0, 3.72], [7.35, 7.27, 4.67], [7.84, 0.48, 6.63], [0.09, 2.27, 0.28], [9.98, 7.51, 3.71], [3.33, 5.98, 1.41], [8.36, 9.91, 3.99], [3.66, 8.21, 7.6]], "O": [[2.01, 10.09, 7.08], [6.28, 4.71, 0.65], [5.58, 8.91, 9.26], [3.69, 1.74, 9.67], [1.13, 4.59, 1.44], [6.1, 0.71, 5.14], [7.53, 0.36, 1.42], [3.47, 5.42, 7.22], [9.28, 8.38, 6.14], [10.19, 3.87, 5.48], [5.55, 10.58, 2.85], [0.77, 9.91, 0.4], [6.37, 9.01, 6.45], [5.59, 2.29, 1.45], [4.35, 2.91, 7.44], [0.85, 7.73, 7.61], [7.98, 4.7, 4.51], [4.0, 8.08, 3.16], [4.73, 7.19, 5.43], [3.77, 1.45, 3.91], [8.85, 8.79, 1.56], [1.98, 3.32, 6.37], [3.12, 10.03, 9.58], [4.96, 0.04, 0.43], [1.87, 5.7, 9.89], [1.35, 8.76, 2.83], [8.23, 3.1, 0.32], [8.06, 4.47, 8.65], [3.98, 3.98, 10.5], [2.91, 8.43, 0.83], [1.13, 1.17, 8.97], [4.38, 4.03, 5.24], [4.19, 9.76, 5.03]], "Si": [[9.71, 3.51, 0.93], [0.7, 0.77, 1.03], [6.25, 10.58, 6.68], [6.25, 7.46, 5.94], [9.18, 0.68, 7.59], [5.65, 7.55, 10.09], [3.44, 0.52, 0.03], [2.29, 5.08, 2.48], [3.99, 7.5, 1.68], [4.78, 0.28, 4.17], [9.96, 8.16, 7.59], [3.47, 3.93, 6.56], [4.41, 6.61, 7.81], [4.26, 9.55, 8.54], [3.41, 5.51, 10.46], [7.79, 2.86, 9.47], [7.25, 5.87, 3.64], [0.78, 0.19, 7.7], [9.48, 7.36, 2.04], [7.53, 6.19, 8.49], [4.54, 4.36, 3.69], [5.44, 3.41, 0.24], [10.65, 2.3, 9.28], [7.99, 0.61, 4.92], [9.75, 5.0, 8.8], [9.12, 3.63, 4.25], [0.38, 3.06, 6.58], [4.83, 1.88, 8.56], [1.09, 7.49, 3.9], [5.96, 0.69, 1.5], [0.69, 5.7, 0.34], [2.58, 2.05, 2.92], [8.76, 8.28, 4.62], [8.7, 10.24, 2.26], [1.33, 8.6, 1.21], [10.26, 1.83, 3.22], [6.82, 6.2, 0.97], [2.11, 8.45, 6.88], [3.69, 8.23, 4.7]]}}, "density": {"method": "The volume that VASP's r²SCAN+rVV10 gave after the learned potential's quench.", "known_error": "It was 4% from the measured density (root mean square) in 45 oxide glasses and dense films.", "g_per_cm3": 2.78}, "thermal_conductivity": {"method": "Calculated by the harmonic theory of Allen and Feldman, in r²SCAN+rVV10 without spin, by our plane-wave PAW DFT code. That relaxed the cell's atoms again at its volume, to 0.003 eV/Å, and found its force constants by perturbation theory, at 500 eV and Γ. They were interpolated to 4×4×4 wavevectors, with the long-ranged forces of the Born charges. A mode's diffusivity sums its couplings to the others by the heat flux, and we gave that sum's delta function a Gaussian's standard deviation of 1.7 meV, which is four spacings of the lower half of the modes. The modes have Bose–Einstein statistics, and the structure is frozen at every temperature. Anharmonicity, the long free paths of sound waves, any electrons' heat and a film's interfaces are left out.", "known_error": "It usually reads low, and it failed its check on films. For about 55 bulk oxide glasses at room temperature, it gave a median 0.8 of the measured value, and 0.65 to 1.1 for eight in ten. About a quarter of those were measured as diffusivities, which we multiplied by our own heat capacities. For 19 oxide and nitride films the median was 0.8 too, but that range was 0.5 to 1.6, and it predicted the changes between one laboratory's films no better than assuming none. In–Zn and In–Ga–Zn oxides read 0.45 to 0.75, and no oxide of Hf or Zr could be checked. Other temperatures are nearly unchecked, and the cold values can be much lower still, as Si₃N₄'s was at 100 K.", "cautions": ["Some of these results are doubtful; see the notes after them."], "at_300_k_w_per_m_k": 1.18, "along_x_y_and_z_at_300_k_w_per_m_k": [1.26, 1.15, 1.13], "by_temperature_w_per_m_k": {"100 K": 0.471, "150 K": 0.729, "200 K": 0.923, "250 K": 1.07, "300 K": 1.18, "400 K": 1.33, "500 K": 1.42, "600 K": 1.48}, "notes_on_the_results": {"cautions": ["In this cell, halving or doubling the Gaussian changes the value at 100 K by 12%."]}}, "dielectric_response": {"method": "Perturbation theory in r²SCAN+rVV10 by our DFT code, on a shifted 2×2×2 mesh, with the ions' part from the harmonic modes at Γ. One soft mode can dominate that part in a cell.", "known_error": "These weren't themselves checked against measurements. In 356 oxide cells both constants were a median 2% above those of a method in VASP, whose static constant erred by about 25% against measured oxides. That one was 1.6 to 1.8 times too high for five of nine films with much La or Zr, and only 0.4 to 0.6 of the four highest measured constants, those of Nb₂O₅, SrTa₂O₆, LaLuO₃ and a bismuth borate.", "electronic_dielectric_constant": 3.14, "static_dielectric_constant": 6.46, "mean_born_charges_e": {"N": -2.22, "O": -1.87, "Si": 3.29}}, "run_times": ["r²SCAN+rVV10 relaxation, perturbation theory with a field and Allen–Feldman sums in our DFT code (102 atoms): 398 s on 16 vCPUs (AMD EPYC)."]}